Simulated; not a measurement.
{"formula": "Ir2Zn2Ga", "space_group": "P4/mbm", "property": "Mössbauer parameters", "of": {"nucleus": "193Ir"}, "method": {"name": "r²SCAN", "program": "dft", "known_error": "These runs use's own PAW data, which differ from the ground state's."}, "notes": ["Spin–orbit coupling is left out, which can move the gradients at and beside Ir. In our tests it moved some heavy elements' by next to nothing, and Bi's in Bi₂Se₃ by over half."], "structure": {"cell": {"a": 6.288, "c": 3.867}, "sites": [["Ir", "4g", 0.1451, 0.6451, 0], ["Zn", "4h", 0.345, 0.845, 0.5], ["Ga", "2a", 0, 0, 0]], "relaxed_in": "r²SCAN", "starting_structure": "a calculated one from the Alexandria database"}, "values": {"sites": {"Ir": {"isomer_shift_mm_per_s": -0.53, "quadrupole_splitting_mm_per_s": -0.11, "Vzz_1e21_V_per_m2": -0.67, "asymmetry": 0.73, "Vzz_axis": "at right angles to c (towards a neighbouring Ir)"}}}, "ground_state": {"method": "r²SCAN", "program": "dft", "energy_above_hull_meV_per_atom": 95, "magnetic_order": "none"}, "notes_on_the_results": {"notes": ["The parameters are for atoms at rest. Velocities are for the γ ray of 73 keV. The splitting has the sign of eQVzz, for the ground level's tabulated quadrupole moment Q of +751 mb (Stone, IAEA, INDC(NDS)-0833, 2021).", "By Löwdin's projections in the DFT code, Ir's d orbitals hold 8.39 electrons, and dxy + dx²−y² − (dxz + dyz)/2 − dz² is +0.17, with z along the axis of Vzz. These counts move charge from anions to cations, so they compare only between sites with like neighbours, and to about 0.03 electron. A positive imbalance makes Vzz more positive, but uneven p orbitals, which aren't counted, often outweigh it.", "The isomer shift is against Ir metal, from the density at the nucleus by a straight line that is fitted to the measured shifts of 7 sites. So few sites make the known error itself unsure, and five of them are complex ions, which we calculated in salts of our own choice."]}, "run_times": {"this_property": ["r²SCAN single point with electric field gradients (10 atoms, 2,430 k-points): 29 s on 4 vCPUs (Intel Xeon).", "r²SCAN single point with electric field gradients on a coarser k-mesh as a check (10 atoms, 1,176 k-points): 65 s on 4 vCPUs (Intel Xeon).", "r²SCAN single point (10 atoms, 576 k-points): 20 s on 4 vCPUs (AMD EPYC).", "Together these used 7.6 vCPU-minutes."]}}